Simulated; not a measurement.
{"formula": "Sc3Au4Sn4", "space_group": "Immm", "property": "Mössbauer parameters", "of": {"nucleus": "197Au"}, "method": {"name": "r²SCAN", "program": "dft", "known_error": "Those of linear gold(I) were 11 to 38% too small, and those of square-planar gold(III) up to 1.9 mm/s off, most of all where the measured one is near zero."}, "notes": ["Spin–orbit coupling is left out, which can move the gradients at and beside Au and Sn. In our tests it moved some heavy elements' by next to nothing, and Bi's in Bi₂Se₃ by over half.", "The line was fitted to shifts from −1.47 to +2.45 mm/s, so one outside that range may be further off."], "structure": {"cell": {"a": 4.358, "b": 7.109, "c": 15.419}, "sites": [["Sc", "2a", 0, 0, 0], ["Sc", "4j", 0.5, 0, 0.3734], ["Au", "8l", 0, 0.2902, 0.333], ["Sn", "4h", 0, 0.2, 0.5], ["Sn", "4i", 0, 0, 0.2155]], "relaxed_in": "r²SCAN", "starting_structure": "a guess, made by putting other elements into a known structure and scaling its cell"}, "values": {"sites": {"Au": {"isomer_shift_mm_per_s": null, "quadrupole_splitting_mm_per_s": -0.82, "Vzz_1e21_V_per_m2": -7.72, "asymmetry": 0.06, "Vzz_axis": "at 57° to its shortest bond (to Sn)"}}}, "ground_state": {"method": "r²SCAN", "program": "dft", "energy_above_hull_meV_per_atom": 234, "magnetic_order": "none"}, "notes_on_the_results": {"notes": ["The parameters are for atoms at rest. Velocities are for the γ ray of 77.3 keV. The splitting has the sign of eQVzz, for the ground level's tabulated quadrupole moment Q of +547 mb (Stone, IAEA, INDC(NDS)-0833, 2021).", "At Au the isomer shift comes out as +2.63 mm/s.", "By Löwdin's projections in the DFT code, Au's d orbitals hold 9.65 electrons, and dxy + dx²−y² − (dxz + dyz)/2 − dz² is +0.01, with z along the axis of Vzz. These counts move charge from anions to cations, so they compare only between sites with like neighbours, and to about 0.03 electron. A positive imbalance makes Vzz more positive, but uneven p orbitals, which aren't counted, often outweigh it.", "The isomer shift is against a source in Pt, from the density at the nucleus by a straight line that is fitted to the measured shifts of 12 sites. It misses those by nearly a fifth of their range, so the shift isn't given as a value."]}, "run_times": {"this_property": ["r²SCAN single point with electric field gradients (11 atoms, 960 k-points): 2.3 min on 4 vCPUs (Intel Xeon).", "r²SCAN single point with electric field gradients on a coarser k-mesh as a check (11 atoms, 432 k-points): 30 s on 4 vCPUs (Intel Xeon).", "r²SCAN single point (11 atoms, 432 k-points): 18 s on 16 vCPUs (Intel Xeon).", "Together these used 16 vCPU-minutes."]}}